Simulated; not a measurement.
{"material": "amorphous SiO₂/largely crystalline HfO₂ with an oxide layer of 50% La and 50% Pm", "family": "dipole layers between amorphous silica and largely crystalline hafnia", "design": {"dopant": "La", "codopant": "Pm", "share": 50}, "added_cations_1e14_per_cm2": {"La": 3.63, "Pm": 3.63}, "method": "Learned potentials made this structure. NEP89 quenched the two films, and PET-MAD relaxed them, and then, with every mass set to 25 u, melted the middle of the stack at 5000 K, held it at 3200 K for 4.5 ps, cooled it to 1400 K in 9 ps and then to 100 K, and relaxed it. r²SCAN in our DFT code at 500 eV (PAW, Γ point, dipole correction) then relaxed it for up to 12 steps, towards 0.12 eV/Å. Atoms tagged 0 stayed where the potentials put them, and those tagged 2 moved as one body. The undoped stacks' and crystalline oxides' values were calculated beforehand in our DFT code, with the same PAW files. A threshold shift is the vacuum step of a blank, which is the same stack with a layer of HfO₂, less this stack's. The learned potential is poor for open 4f shells, so it melted La in place of Pm, and only the DFT relaxation tells the two apart. There Pm is trivalent, with its 4f electrons held in the core, so their levels are left out of the gap.", "check_against_measurements": "This method missed its check: for six elements, differences between mean shifts were 0.32 V off, where 0.25 was allowed and predicting no change gives 0.44. That supports a large change's direction, and not its size. The other quantities are unchecked. No measured shift was compared for Pm.", "limits": "There is no silicon channel, gate metal or fixed charge, and the layer was put at the interface by hand. The potentials have no explicit long-range electrostatics. PET-MAD's energies favour large dipoles more than r²SCAN's do, so it probably exaggerates differences between layers. The slab's free faces can set its gap. The melt's height is fixed by an assumed volume for each oxide, which the added thickness mostly repeats.", "note": "This is one small glass. Its step scatters from glass to glass by 0.6 to 1.2 V, depending on the layer, so only the mean of many is a prediction. A state's shares are as our DFT code divides it among the atoms, and another division would give other shares.", "caution": "Some of these results are doubtful; see the notes after them.", "zero_of_the_shifts": "The blank only adds HfO₂ to HfO₂, which should shift nothing, yet its vacuum step lies 0.26 ± 0.05 V from that of the stack with no layer, for an unknown cause. So the zero of these shifts is unsure by about that much, and those from the blank were mostly more negative than the measured ones.", "threshold_shift_of_all_cells_V": {"mean": -0.675, "standard_error": 0.064, "cells": 128, "mean_from_the_stack_with_no_layer": -0.411}, "r2SCAN": {"vacuum_step_hafnia_less_silica_eV": -1.075, "slab_gap_eV": 4.276, "highest_filled_state_shares": {"Si": 0.0, "O": 0.95, "Hf": 0.05, "Pm": 0.0, "La": 0.0}, "lowest_empty_state_shares": {"Si": 0.05, "O": 0.49, "Hf": 0.07, "Pm": 0.33, "La": 0.06}, "threshold_shift_V": -0.526, "largest_force_left_eV_per_angstrom": 0.154, "dopants": {"La": {"effective_coordination_number": 5.16, "oxygen_bond_angstrom": 2.447, "share_of_its_oxygens_on_Si": 0.57, "share_of_its_oxygens_on_Hf": 0.52}, "Pm": {"effective_coordination_number": 4.86, "oxygen_bond_angstrom": 2.331, "share_of_its_oxygens_on_Si": 0.55, "share_of_its_oxygens_on_Hf": 0.55}}, "Si_O_Si_bridges": 39, "oxygens_on_one_Si": 18, "O_O_bonds": 0}, "structure_from_the_learned_potentials": {"cell_angstrom": [10.5, 10.5, 29.0], "elements": "Si Si Si Si O Si O O O O O O O O Si O Si O O O O Si Si O Si O Si Si O Si O Si O O Si O O Si Si O Si O O O Si O Si O O O O O O O O Si O O O Si O O O O O O Si O O O Si O O O O Hf Hf Hf O O Hf O Hf O Hf O O Hf O O Hf Hf O O Hf Hf O O Hf Hf O O O O Hf O O Hf O Hf O O Hf O O O O O O O Hf O O O O Hf Hf O O O O O Hf Hf O O O O O O O O Hf Hf O Pm O O Pm O O O O La La La O O La Pm Pm O O O", "tags": "10110101010010101001100110010000001010010001110011011111001011010101111012222222211112211112212111111122111221212121221211121121221112221212222211111111111111111111", "positions_angstrom": [[5.954, 5.283, 16.867], [0.029, 0.477, 6.058], [5.366, 8.126, 13.152], [1.796, 2.778, 9.383], [0.359, 4.674, 5.419], [9.724, 2.928, 10.834], [9.82, 3.483, 7.441], [10.156, 9.88, 12.379], [0.684, 6.24, 7.629], [4.834, 4.176, 11.939], [0.181, 1.954, 5.407], [3.672, 9.9, 7.711], [0.447, 6.552, 10.12], [10.15, 7.222, 5.43], [4.74, 3.648, 9.396], [7.643, 7.976, 5.508], [0.066, 5.55, 8.904], [6.54, 6.491, 7.306], [8.519, 3.264, 5.138], [4.295, 10.059, 10.217], [1.322, 8.173, 11.692], [5.299, 6.483, 8.318], [2.772, 0.63, 7.109], [5.83, 2.577, 9.869], [0.835, 9.705, 11.292], [7.267, 3.893, 7.361], [9.726, 9.904, 8.579], [3.791, 10.354, 11.748], [4.418, 3.445, 7.81], [9.18, 8.419, 5.935], [9.658, 9.838, 5.259], [4.358, 3.107, 6.24], [4.987, 6.878, 5.228], [2.139, 1.494, 8.337], [7.589, 1.027, 15.181], [1.559, 10.446, 6.267], [5.031, 6.629, 12.653], [0.732, 6.16, 5.999], [6.57, 6.749, 5.718], [5.202, 7.987, 8.943], [3.713, 6.039, 5.89], [9.44, 8.628, 7.554], [3.912, 6.239, 7.494], [6.823, 8.519, 12.543], [3.928, 8.989, 9.038], [2.879, 6.036, 11.21], [8.556, 4.02, 8.316], [9.779, 0.637, 7.503], [8.795, 6.234, 13.844], [7.325, 9.946, 15.176], [2.232, 6.563, 5.497], [1.007, 4.212, 9.075], [5.29, 5.25, 9.409], [2.146, 0.113, 11.76], [8.62, 3.014, 9.583], [1.909, 7.144, 10.583], [7.074, 5.351, 5.068], [8.817, 5.601, 8.639], [0.655, 2.198, 10.427], [9.993, 3.36, 5.83], [4.102, 9.035, 12.631], [5.242, 8.159, 14.784], [3.708, 4.437, 5.542], [0.468, 9.744, 9.687], [3.584, 1.677, 6.151], [6.941, 1.921, 13.964], [7.146, 3.866, 5.736], [3.219, 3.269, 9.993], [2.669, 8.049, 9.471], [8.434, 10.128, 9.542], [3.971, 5.472, 12.294], [5.812, 2.971, 5.506], [2.087, 6.474, 18.32], [0.666, 6.712, 23.88], [7.669, 6.712, 23.872], [4.169, 0.093, 22.402], [5.918, 2.758, 23.502], [7.668, 0.095, 22.404], [5.918, 4.228, 22.11], [9.421, 6.757, 21.917], [9.418, 2.758, 23.509], [6.975, 6.103, 15.883], [1.738, 4.36, 14.872], [7.552, 2.519, 19.459], [6.732, 8.303, 16.132], [5.92, 6.756, 21.917], [9.419, 4.229, 22.118], [3.51, 2.849, 17.245], [0.55, 3.108, 13.966], [2.046, 9.414, 18.742], [9.235, 6.11, 15.904], [7.669, 5.343, 22.399], [7.664, 3.906, 23.93], [7.909, 0.119, 20.311], [0.669, 5.345, 22.405], [8.354, 2.927, 17.47], [0.595, 5.928, 15.255], [4.027, 8.053, 19.809], [0.973, 4.643, 18.578], [2.484, 0.897, 19.532], [1.988, 4.193, 16.853], [2.219, 2.87, 18.95], [2.415, 1.509, 21.92], [2.417, 9.481, 22.118], [9.333, 1.489, 19.882], [0.589, 0.509, 20.205], [3.404, 0.849, 17.622], [0.666, 0.096, 22.405], [5.92, 1.506, 21.919], [5.635, 7.02, 19.714], [2.415, 6.76, 21.921], [9.763, 5.828, 17.983], [4.168, 5.344, 22.401], [6.884, 4.411, 17.92], [4.17, 6.71, 23.875], [2.964, 2.45, 15.227], [9.417, 9.48, 22.113], [4.169, 3.903, 23.928], [4.156, 0.29, 20.317], [5.919, 9.478, 22.113], [6.092, 3.858, 19.854], [4.936, 2.712, 18.752], [7.532, 5.341, 20.32], [0.668, 1.463, 23.88], [9.959, 3.24, 18.786], [9.116, 6.71, 19.733], [2.418, 2.757, 23.505], [9.15, 0.935, 17.935], [7.667, 9.154, 23.93], [0.665, 9.155, 23.93], [7.504, 7.79, 19.305], [8.767, 8.014, 16.44], [2.005, 7.578, 19.871], [2.417, 8.008, 23.506], [4.169, 9.152, 23.929], [0.668, 3.906, 23.932], [10.494, 8.14, 19.622], [7.668, 1.463, 23.879], [4.641, 5.275, 20.204], [4.168, 1.461, 23.874], [2.418, 4.23, 22.116], [9.418, 1.509, 21.923], [5.919, 8.006, 23.502], [9.417, 8.007, 23.503], [8.922, 1.945, 11.852], [8.917, 7.631, 12.241], [4.902, 4.21, 16.236], [3.158, 5.003, 13.647], [4.787, 2.853, 13.794], [6.981, 1.698, 16.576], [5.639, 9.275, 17.42], [9.194, 1.337, 15.08], [0.644, 5.611, 20.322], [3.311, 8.999, 16.913], [6.053, 0.475, 18.978], [0.754, 0.777, 14.236], [1.308, 9.813, 15.919], [5.314, 6.516, 17.721], [7.02, 0.963, 10.768], [10.244, 9.452, 17.642], [8.805, 3.629, 13.581], [8.915, 4.08, 15.964], [9.764, 4.372, 11.531], [4.629, 1.078, 12.301]]}, "structure_after_r2SCAN": {"cell_angstrom": [10.5, 10.5, 29.0], "elements": "Si Si Si Si O Si O O O O O O O O Si O Si O O O O Si Si O Si O Si Si O Si O Si O O Si O O Si Si O Si O O O Si O Si O O O O O O O O Si O O O Si O O O O O O Si O O O Si O O O O Hf Hf Hf O O Hf O Hf O Hf O O Hf O O Hf Hf O O Hf Hf O O Hf Hf O O O O Hf O O Hf O Hf O O Hf O O O O O O O Hf O O O O Hf Hf O O O O O Hf Hf O O O O O O O O Hf Hf O Pm O O Pm O O O O La La La O O La Pm Pm O O O", "tags": "10110101010010101001100110010000001010010001110011011111001011010101111012222222211112211112212111111122111221212121221211121121221112221212222211111111111111111111", "positions_angstrom": [[5.985, 5.853, 16.299], [0.029, 0.477, 6.058], [5.345, 8.685, 13.084], [1.867, 2.821, 9.339], [0.359, 4.674, 5.419], [9.774, 2.96, 10.667], [9.82, 3.483, 7.441], [10.13, 9.942, 12.16], [0.684, 6.24, 7.629], [5.212, 4.678, 11.903], [0.181, 1.954, 5.407], [3.672, 9.9, 7.711], [0.525, 6.636, 10.091], [10.15, 7.222, 5.43], [4.77, 3.683, 9.372], [7.643, 7.976, 5.508], [0.097, 5.547, 8.956], [6.54, 6.491, 7.306], [8.519, 3.264, 5.138], [4.228, 10.07, 10.243], [1.562, 8.354, 11.568], [5.299, 6.483, 8.318], [2.772, 0.63, 7.109], [5.872, 2.661, 9.896], [0.897, 9.79, 11.174], [7.267, 3.893, 7.361], [9.726, 9.904, 8.579], [3.698, 10.648, 11.684], [4.418, 3.445, 7.81], [9.18, 8.419, 5.935], [9.658, 9.838, 5.259], [4.358, 3.107, 6.24], [4.987, 6.878, 5.228], [2.139, 1.494, 8.337], [7.474, 1.572, 14.841], [1.559, 10.446, 6.267], [5.156, 7.225, 12.405], [0.732, 6.16, 5.999], [6.57, 6.749, 5.718], [5.21, 7.987, 8.972], [3.713, 6.039, 5.89], [9.44, 8.628, 7.554], [3.912, 6.239, 7.494], [6.66, 9.321, 12.319], [3.942, 9.012, 9.027], [3.112, 6.244, 10.956], [8.556, 4.02, 8.316], [9.779, 0.637, 7.503], [8.735, 6.658, 13.197], [7.322, 10.5, 15.046], [2.232, 6.563, 5.497], [1.138, 4.247, 8.972], [5.341, 5.255, 9.376], [2.06, 0.373, 11.646], [8.595, 2.887, 9.498], [1.983, 7.266, 10.447], [7.074, 5.351, 5.068], [8.817, 5.601, 8.639], [0.703, 2.237, 10.349], [9.993, 3.36, 5.83], [3.958, 9.5, 12.794], [5.35, 8.656, 14.694], [3.708, 4.437, 5.542], [0.543, 9.81, 9.576], [3.584, 1.677, 6.151], [6.862, 2.258, 13.467], [7.146, 3.866, 5.736], [3.277, 3.293, 10.022], [2.625, 8.112, 9.236], [8.502, 9.958, 9.678], [4.231, 5.93, 12.108], [5.812, 2.971, 5.506], [2.06, 7.142, 17.734], [0.623, 7.41, 23.29], [7.626, 7.41, 23.283], [4.126, 0.791, 21.813], [5.875, 3.456, 22.913], [7.625, 0.793, 21.814], [5.875, 4.926, 21.52], [9.377, 7.455, 21.328], [9.374, 3.456, 22.92], [7.064, 6.735, 15.435], [1.724, 4.921, 14.366], [7.565, 3.197, 18.919], [6.861, 8.784, 16.108], [5.876, 7.454, 21.328], [9.376, 4.927, 21.529], [3.485, 3.478, 16.745], [0.448, 3.699, 13.514], [1.983, 10.045, 18.164], [9.288, 6.743, 15.211], [7.626, 6.041, 21.81], [7.621, 4.604, 23.34], [7.844, 0.76, 19.745], [0.626, 6.043, 21.816], [8.385, 3.49, 16.814], [0.651, 6.544, 14.625], [3.938, 8.66, 19.272], [0.951, 5.269, 17.999], [2.436, 1.503, 18.955], [2.025, 4.884, 16.324], [2.172, 3.483, 18.386], [2.372, 2.207, 21.331], [2.374, 10.179, 21.529], [9.283, 2.107, 19.295], [0.544, 1.151, 19.638], [3.442, 1.484, 17.1], [0.623, 0.794, 21.816], [5.877, 2.204, 21.33], [5.562, 7.693, 19.101], [2.371, 7.458, 21.332], [9.781, 6.389, 17.368], [4.125, 6.042, 21.812], [6.919, 5.003, 17.35], [4.127, 7.408, 23.286], [2.874, 3.014, 14.766], [9.374, 10.178, 21.524], [4.126, 4.601, 23.339], [4.101, 0.942, 19.752], [5.876, 10.176, 21.524], [6.116, 4.533, 19.279], [4.889, 3.431, 18.246], [7.48, 6.114, 19.725], [0.625, 2.161, 23.291], [9.964, 3.809, 18.12], [9.097, 7.306, 19.03], [2.375, 3.455, 22.916], [9.044, 1.461, 17.402], [7.624, 9.852, 23.341], [0.622, 9.853, 23.341], [7.491, 8.32, 18.236], [8.956, 8.618, 15.866], [1.928, 8.227, 19.283], [2.374, 8.706, 22.917], [4.126, 9.85, 23.34], [0.625, 4.604, 23.343], [10.402, 8.785, 18.984], [7.625, 2.161, 23.29], [4.633, 5.966, 19.606], [4.124, 2.159, 23.285], [2.375, 4.928, 21.527], [9.374, 2.207, 21.334], [5.876, 8.704, 22.913], [9.374, 8.705, 22.914], [9.092, 2.133, 11.881], [8.583, 8.283, 11.697], [4.965, 4.759, 15.651], [3.325, 5.485, 13.383], [4.761, 3.249, 13.52], [6.758, 2.37, 16.1], [5.518, 9.811, 17.179], [9.017, 2.138, 14.838], [0.584, 6.278, 19.717], [3.342, 9.57, 16.347], [5.989, 1.216, 18.418], [0.582, 1.373, 13.744], [1.25, 10.509, 15.403], [5.279, 7.073, 17.139], [6.988, 1.145, 10.997], [10.267, 10.1, 17.082], [8.759, 4.188, 13.13], [8.897, 4.735, 15.362], [9.803, 4.517, 11.028], [4.514, 1.442, 12.098]]}, "notes_on_the_results": {"known_limit": "Where our DFT code holds a lanthanide's 4f shell in the core, it uses pslibrary's PAW files with an added f projector. That projector was set by agreement with VASP, so a repeat in VASP isn't wholly independent. "}, "run_times": ["melt and quench of 2 cells with the learned potential PET-MAD, 64 runs (164 atoms): 2,078 to 4,706 s each on 4 vCPUs (AMD EPYC, Intel Xeon).", "r²SCAN relaxation in our DFT code, 128 runs (164 atoms): 149 to 1,070 s each on 16 vCPUs (AMD EPYC, Intel Xeon).", "HSE06 single point in our DFT code, 4 runs (164 atoms): 526 to 915 s each on 16 vCPUs (AMD EPYC, Intel Xeon)."]}